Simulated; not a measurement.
{"property": "capture of carriers at a defect's level", "host": "wurtzite AlN", "formula": "AlN", "space_group": "P6_3mc", "defect": "C on a site of N next to Ge on a site of Al", "symbol": "C_N–Ge_Al", "level": "(-1/-2)", "series": ["Capture at the levels of C_N–Ge_Al in wurtzite AlN", "Capture at the (-1/-2) level of C_N in wurtzite AlN, alone and with a neighbouring defect", "Capture at the (-1/-2) level of Ge_Al in wurtzite AlN, alone and with a neighbouring defect"], "method": "Every value is calculated by DFT, and not measured, in our plane-wave PAW DFT code. Each is under its method's name: the screened hybrid HSE06; DD-r²SCAN, which is r²SCAN with a share of 1/ε∞ = 0.236 of unscreened exact exchange; the middle-range hybrid HISS; or plain r²SCAN, whose gap is too narrow. The cell has 160 sites, on r²SCAN's lattice, with one mean-value k-point and smooth cutoffs centred on 480 eV (HSE06 and HISS) and 510 eV (DD-r²SCAN and r²SCAN). Each charge's start came from a search of many sites, shapes and spins in r²SCAN and HSE06, on an earlier build. HSE06 relaxed those starts. To find two states that a downhill path joins, one charge's structure is then given the other charge and relaxed. Each method relaxed both states at those spins, and followed each along the line through the minima, with closed shells kept unpolarised. Lower electronic states were searched for at both minima's structures, and not at the other points. The points take a looser SCF tolerance than the default, which moved a test's energy by under 0.2 meV. Where the carrier leaves its orbital on the defect, the difference of the two curves is extended as a straight line. Levels have Kumagai and Oba's correction (Phys. Rev. B 89, 195205), and count from that method's own band edges. The ions beyond the cell are added, as a second vibration that a point charge displaces, to the relaxation energies, Huang–Rhys factors, light, barriers and cross-sections. Cross-sections follow Alkauskas, Yan and Van de Walle (Phys. Rev. B 90, 075202), on each method's anharmonic curves. All take HSE06's electron–phonon coupling with the bands within 26 meV of the edge, uncorrected for the cell's charge, and a point charge's Sommerfeld factor at HSE06's harmonic mean mass. That analysis is by our own code. There is no spin–orbit coupling, dispersion term, vibrational entropy or narrowing of the gap by vibrations.", "lab_check": {"result": "This kind missed most of the marks that were set before it was compared with measurements. Only its levels passed. The figures are HSE06's, mostly for Si, Ge and GaN, and no gate oxide or silicon nitride was checked.", "levels": "Passed in HSE06 and DD-r²SCAN, and missed in the other two. 55 of 57 were found, and missed by 0.13 eV on average (10% of the gap), and by up to 0.67. DD-r²SCAN's missed by 0.13, HISS's by 0.18 and r²SCAN's by 0.28. Differences within a host missed by 0.14 eV, which is 90% of their mean size, though those over 0.2 eV had the right sign in 93% of pairs. The only three in oxides (Ga₂O₃ and ZnO) were all about 0.4 eV too shallow (34 to 71% of their depth). HSE06's gaps of GaN and AlN are 8% too narrow, and the other hybrids' 5 to 16% too wide. Oxides' gaps may be further off.", "relaxation_energies": "Missed. 20 were too large by 0.17 eV on average (53% of the measured mean), as an offset and not a factor, and the other hybrids' were larger still. In GaN about 0.07 eV of that comes from how the measured ones are defined. Changes within a host were good to 28%, and those over 0.1 eV had the right sign in 96% of pairs. Ten phonon energies were 37% too low, largely as they leave out the ions beyond the cell.", "light": "Missed. All 16 energies were too low, by 0.45 eV on average (17%; DD-r²SCAN's missed by 12% and HISS's by 11%) and by up to 1.3 in ZnO, though changes over 0.2 eV within a host all had the right sign. Ten widths in GaN were within 11% on average, but their order was unreliable.", "cross_sections": "Missed badly. 30 of 44 got a value. The 16 that release under three times their relaxation energy were off by a median factor of 10, and by up to 10⁵. The other 14 were off by a median factor of about 6,000, and by up to 10¹⁰ or more, nearly all too low, as were all 7 at attractive centres.", "barriers": "Missed. The cross-sections' own had a value for only 11, which missed by 0.02 eV on average, or as much as their size. Of the 16 classical barriers on the curves, 8 were under 0.1 eV, and the rest were 0.12 to 2.3 eV. So a high barrier or a small cross-section here doesn't show that the real capture is slow."}, "known_error": "A random sample, of 69 levels of 25 defects, was repeated in HSE06 in a cell about twice as large, at one k-point. In gaps over 2 eV the levels moved by 0.3% of the gap on average, the relaxation energies by 1.5% of their mean and the barriers by 5% of theirs. In narrower gaps those were 1.3%, 7% and 27%, the last mostly in a few cases. Cross-sections typically moved under twofold, but at worst by over 10⁵ (in Ge). By the later, fuller set of those repeats, about one in nine distances between the minima, and one in seven Huang–Rhys factors, moved by 10% or more. Searching 26 crossings in all coordinates changed their barriers by about 20% of their mean, and lowered 5 by over 0.1 eV. In a small cell, VASP's HSE06 repeated 172 sums of the two relaxation energies to 0.3% of their mean in the wider gaps, and to 0.5% in the narrower. In one more it ended in another electronic state, and was 55% higher. A barrier that rests on an extended curve is rough. Searching 61 defects again, with three times the random moves, found a lower state at 7 of their 183 stable charges (4%).", "definitions": "Q is the mass-weighted distance along the straight line from the higher charge's minimum (x = 0) to the lower's (x = 1). A charge's relaxation energy is its energy at the other's structure above its own minimum. Its phonon energy is from the cell's curvature along Q about that minimum, and its Huang–Rhys factor counts the phonons in its relaxation. A barrier on the curves is the least classical energy at which the two states meet, with the carrier at its band's edge. Tunnelling or a crossing off the line can make a real activation energy far lower, and a repulsive centre's field adds to it. Marcus's is (released − λ)²/4λ, for the mean relaxation energy λ, where the two are within twofold. A capture is inverted if it releases more than the final charge's relaxation energy. Light's energies are vertical ones, between the level and that band's edge. They're given where they lie in the gap and both charges keep the carrier on the defect, and don't show that it glows. A width is at half height, for a Gaussian. It takes one vibration along the line for all those in the cell, and so is narrower than they would give wherever soft and stiff ones both take part. A cross-section is for direct capture by many phonons alone, into one final structure, and is the coefficient over √(3kT/m), with the density-of-states mass. It leaves out capture through excited or hydrogen-like states, other vibrations, Auger capture and light, so a real one can be far larger. The carrier is taken to be in its band, though many oxides trap holes by themselves. A host's atom between the sites, with an empty site beside it, has sometimes just swung aside by about 1 Å, with its bonds whole. A small v is a vacancy.", "notes_with_values_in_HSE06_unless_they_name_another_method": ["Some of these results are doubtful; see the notes after them."], "band_gap_eV": {"HSE06": 5.59, "DD-r²SCAN": 6.65, "HISS": 6.62, "r²SCAN": 4.91}, "level_above_valence_band_eV": {"HSE06": 5.0, "DD-r²SCAN": 5.59, "HISS": 5.53, "r²SCAN": 4.48}, "distance_between_the_minima_u½Å": {"HSE06": 3.21, "DD-r²SCAN": 3.25, "HISS": 3.29, "r²SCAN": 3.14}, "longest_move_of_an_atom_Å": {"HSE06": 0.66, "DD-r²SCAN": 0.67, "HISS": 0.68, "r²SCAN": 0.64}, "part_of_each_relaxation_energy_from_ions_beyond_the_cell_eV": 0.2, "states": [{"charge": -1, "net_spin_μB": 1, "structure_in_HSE06": "One C lies on a 4-fold site of N, with 1 Ge at 1.91 Å and 3 Al at 1.93 to 1.95 Å. One Ge lies on a 4-fold site of Al, with 1 C at 1.91 Å and 3 N at 2.02 to 2.04 Å. Those two atoms are 1.91 Å apart.", "relaxation_energy_eV": {"HSE06": 1.37, "DD-r²SCAN": 1.4, "HISS": 1.42, "r²SCAN": 1.33}, "phonon_energy_meV": {"HSE06": 41, "DD-r²SCAN": 42, "HISS": 43, "r²SCAN": 41}, "Huang_Rhys_factor": {"HSE06": 30.0, "DD-r²SCAN": 30.0, "HISS": 31.0, "r²SCAN": 30.0}}, {"charge": -2, "net_spin_μB": 0, "structure_in_HSE06": "One C lies on a 4-fold site of N, with 3 Al at 1.92 to 1.94 Å and 1 Ge at 1.95 Å. One Ge lies on a 4-fold site of Al, with 1 C at 1.95 Å and 2 N at 2.04 Å. Those two atoms are 1.95 Å apart. Of the host's other atoms, these have drawn together: N–Al from 3.08 to 1.99 Å.", "relaxation_energy_eV": {"HSE06": 1.45, "DD-r²SCAN": 1.59, "HISS": 1.68, "r²SCAN": 1.35}, "phonon_energy_meV": {"HSE06": 55, "DD-r²SCAN": 58, "HISS": 59, "r²SCAN": 54}, "Huang_Rhys_factor": {"HSE06": 24.0, "DD-r²SCAN": 26.0, "HISS": 27.0, "r²SCAN": 23.0}}], "electron_capture": {"reaction": "C_N–Ge_Al(-1) + e⁻ → C_N–Ge_Al(-2)", "centre": "repulsive", "energy_released_eV": {"HSE06": 0.59, "DD-r²SCAN": 1.05, "HISS": 1.09, "r²SCAN": 0.43}, "barrier_on_the_curves_eV": {"DD-r²SCAN": 0.08, "HISS": 0.09}, "Marcus's_barrier_eV": {"HSE06": 0.12, "DD-r²SCAN": 0.03, "HISS": 0.03, "r²SCAN": 0.16}, "absorbed_light_that_frees_the_carrier_eV": {"HSE06": 1.96, "DD-r²SCAN": 2.45, "HISS": 2.51, "r²SCAN": 1.76}, "direct_multiphonon_cross_section_at_300_K_cm²": {"HSE06": 5.3e-19, "DD-r²SCAN": 5.1e-17, "HISS": 3.3e-17, "r²SCAN": 1e-19}, "its_range_among_the_hybrids_in_decades": 2.0, "in_HSE06": {"coupling_eV_per_u½Å": 0.09, "coupling_taken_at": "C_N–Ge_Al(-2)", "Sommerfeld_factor_at_300_K": 0.0077, "coefficient_at_300_K_cm³_per_s": 1.1e-11, "cross_section_cm²": {"150 K": 3.1e-21, "450 K": 5.7e-18}, "its_activation_energy_near_300_K_eV": 0.17}}, "hole_capture": {"reaction": "C_N–Ge_Al(-2) + h⁺ → C_N–Ge_Al(-1)", "centre": "attractive", "energy_released_eV": {"HSE06": 5.0, "DD-r²SCAN": 5.59, "HISS": 5.53, "r²SCAN": 4.48}, "barrier_on_the_curves_eV": {"HSE06": "over 2.5", "DD-r²SCAN": "over 2.5", "HISS": "over 2.5", "r²SCAN": "over 2.5"}, "Marcus's_barrier_eV": {"HSE06": 2.29, "DD-r²SCAN": "over 2.5", "HISS": "over 2.5", "r²SCAN": 1.83}, "emitted_light_eV": {"HSE06": 3.63, "DD-r²SCAN": 4.2, "HISS": 4.11, "r²SCAN": 3.15}, "its_width_at_0_K_eV": {"HSE06": 0.51, "DD-r²SCAN": 0.51, "HISS": 0.51, "r²SCAN": 0.5}, "doubts_on_the_cross_section": "In HSE06 the capture releases over three times its relaxation energy, where one vibration gives far too little, and other routes usually take over. An attractive centre often captures much faster through its hydrogen-like states.", "direct_multiphonon_cross_section_at_300_K_cm²": {"HSE06": "under 1e-24", "DD-r²SCAN": "under 1e-24", "HISS": "under 1e-24", "r²SCAN": "under 1e-24"}, "in_HSE06": {"coupling_eV_per_u½Å": 0.026, "coupling_taken_at": "C_N–Ge_Al(-1)", "Sommerfeld_factor_at_300_K": 32.0}}, "agreement_between_methods": {"the_level_lies": {"in the gap's upper half": "HSE06, DD-r²SCAN, HISS and r²SCAN"}, "the_lower_barrier_on_the_curves_is": {"the electron's": "HSE06, DD-r²SCAN, HISS and r²SCAN"}, "the_electron's_capture_is": {"not inverted": "HSE06, DD-r²SCAN, HISS and r²SCAN"}, "the_hole's_capture_is": {"inverted": "HSE06, DD-r²SCAN, HISS and r²SCAN"}, "range_of_λ_among_the_hybrids_as_percent_of_its_mean": 10}, "atoms_in_HSE06": {"orbital_that_takes_the_carrier": "By Löwdin's projections at x = 0.5 and one k-point, which can make like atoms differ, it has 35% on Ge1 (mostly s), 16% on N3 (mostly p), 11% on N2 (mostly p) and 10% on N1 (mostly p), and 4% on the half of the atoms that is furthest from the defect.", "bonds_and_near_distances_that_change_most_Å_from_-1_to_-2": ["N3–Al5 2.860 → 1.992", "N3–Ge1 2.045 → 2.686", "Al5–N6 1.915 → 2.077", "N3–Al4 1.857 → 1.804", "N5–Al5 1.890 → 1.941", "N4–Al5 1.896 → 1.945"], "columns": "atom | place at x = 0, in Å from the defect's middle | move to x = 1, in Å | moments at x = 0 and 1, in μB | Bader charges likewise", "nearest_atoms": ["C1 | -0.79 -0.46 -0.29 | 0.01 0.01 -0.01 | 0.00 0.00 | -2.62 -2.65", "Ge1 | 0.79 0.46 0.29 | 0.05 0.01 0.02 | 0.27 0.00 | 1.41 0.89", "Al1 | -0.86 -2.30 0.26 | 0.00 0.02 0.01 | 0.00 0.00 | 2.45 2.45", "Al2 | -2.43 0.40 0.26 | 0.02 -0.01 0.01 | 0.00 0.00 | 2.45 2.45", "Al3 | -0.86 -0.50 -2.24 | 0.01 0.00 0.00 | 0.00 0.00 | 2.45 2.45", "N1 | 0.61 2.33 -0.45 | 0.03 -0.01 -0.06 | 0.13 0.00 | -2.27 -2.30", "N2 | 2.33 -0.64 -0.45 | 0.02 0.02 -0.08 | 0.14 0.00 | -2.27 -2.31", "N3 | 0.63 0.37 2.33 | -0.05 -0.02 0.65 | 0.12 0.00 | -2.28 -2.47", "Al4 | -0.94 -0.54 2.73 | -0.04 -0.02 0.11 | 0.01 0.00 | 2.48 2.48", "N4 | 0.65 2.19 4.66 | 0.00 0.10 0.07 | 0.00 0.00 | -2.49 -2.48", "N5 | -0.93 -0.54 4.65 | -0.12 -0.07 0.11 | 0.01 0.00 | -2.49 -2.48", "Al5 | 0.64 0.37 5.19 | -0.02 -0.01 -0.22 | 0.01 0.00 | 2.48 2.50", "N6 | 0.65 0.38 7.11 | 0.00 0.00 -0.05 | 0.00 0.00 | -2.48 -2.47"]}, "curves_in_HSE06": {"columns": "x | Q in u½Å | the cell's energy in eV above its own minimum, of C_N–Ge_Al(-1) | of C_N–Ge_Al(-2). Brackets mark a point that the curve leaves out, as one charge's electrons are changing their state there or before it, and a dash one that wasn't obtained.", "points": ["-0.74 | -2.39 | 2.675 | (4.452)", "-0.60 | -1.94 | 1.465 | (3.238)", "-0.44 | -1.43 | 0.653 | (2.377)", "-0.30 | -0.95 | 0.244 | (1.871)", "0.00 | 0.00 | 0.000 | 1.247", "0.17 | 0.54 | 0.048 | 0.977", "0.33 | 1.07 | 0.167 | 0.722", "0.50 | 1.61 | 0.336 | 0.477", "0.67 | 2.14 | 0.548 | 0.254", "0.83 | 2.68 | 0.814 | 0.078", "1.00 | 3.21 | 1.170 | 0.000", "1.24 | 3.98 | 2.020 | 0.276", "1.33 | 4.29 | 2.598 | 0.642", "1.46 | 4.68 | 3.668 | 1.467", "1.56 | 5.02 | 5.072 | 2.681"]}, "host_crystal": {"primitive_cell_Å": ["3.1071 0.0000 0.0000", "-1.5536 2.6908 0.0000", "0.0000 0.0000 4.9789"], "supercell_matrix": [[-4, 0, 0], [1, -2, 2], [2, 5, 0]], "nearest_image_Å": 12.4, "means_over_directions_in_r²SCAN": {"optical_permittivity": 4.24, "static_permittivity": 8.23, "mean_longitudinal_optical_phonon_meV": 113}, "masses_of_one_band_and_valley_in_HSE06": {"electron": {"density_of_states": 0.3, "harmonic_mean": 0.3}, "hole": {"density_of_states": 1.6, "harmonic_mean": 0.64}}}, "notes_on_the_results": {"notes_with_values_in_HSE06_unless_they_name_another_method": ["C_N–Ge_Al(-1) is never the lowest charge (a negative U), by at least 0.39 eV: 0 and -2 are equal at 5.40 eV from the valence band's edge.", "In HSE06, DD-r²SCAN, HISS and r²SCAN an atom moves by over 0.6 Å, so one straight vibration describes the change only roughly."]}, "run_times": ["HSE06 relaxation and search for lower electronic states in our DFT code, 3 runs (160 atoms): 22 to 30 s each on one H100.", "HSE06 in our DFT code: both charges' relaxations, the points of both curves, and the searches for lower electronic states (160 atoms): 133 s on one H100.", "HSE06 relaxation of the perfect supercell, and band edges in the primitive cell, in our DFT code (160 atoms): 16 s on one H200.", "HSE06 electron–phonon couplings with the band edges in our DFT code (160 atoms): 77 s on one H100.", "DD-r²SCAN in our DFT code: both charges' relaxations, the points of both curves, and the searches for lower electronic states (160 atoms): 158 s on one H100.", "DD-r²SCAN relaxation of the perfect supercell, and band edges in the primitive cell, in our DFT code (160 atoms): 17 s on one H200.", "HISS in our DFT code: both charges' relaxations, the points of both curves, and the searches for lower electronic states (160 atoms): 173 s on one H100.", "HISS relaxation of the perfect supercell, and band edges in the primitive cell, in our DFT code (160 atoms): 34 s on one H200.", "r²SCAN in our DFT code: both charges' relaxations, the points of both curves, and the searches for lower electronic states (160 atoms): 954 s on 32 vCPUs (Intel Xeon Platinum 8259CL).", "r²SCAN relaxation of the perfect supercell, and band edges in the primitive cell, in our DFT code (160 atoms): 12 s on one H200."]}